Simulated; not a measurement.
{"formula": "Ti5AlTe2", "space_group": "I4/mcm", "property": "magnetic moments under pressure", "method": {"name": "r²SCAN, from cells of slightly less and more volume with the shape and atoms relaxed, at 0 K", "program": "dft", "known_error": "In our tests of r²SCAN on three strongly magnetic metals, the net moment's fall with pressure was within 12% of the measured one in two of them, but three times too small in YFe₂, and in 29 crystals whose d ln m/d ln V was 1 or more, another meta-GGA found no magnetic order in half, and typically differed by a factor of two in the rest."}, "notes": ["The values leave out spin–orbit coupling."], "caution": "The crystal's structure or ground state is in some doubt; see the notes after the results.", "structure": {"cell": {"a": 10.401, "c": 5.234}, "sites": [["Ti", "4b", 0, 0.5, 0.25], ["Ti", "16k", 0.0743, 0.2178, 0], ["Al", "4a", 0, 0, 0.25], ["Te", "8h", 0.1638, 0.6638, 0]], "relaxed_in": "r²SCAN", "starting_structure": "a guess, made by putting other elements into another crystal's structure, and relaxing or resizing it with learned potentials"}, "values": {"log_moment_slope_with_log_volume": 3.1, "hydrostatic_bulk_modulus_GPa": 122}, "ground_state": {"method": "r²SCAN", "program": "dft", "energy_above_hull_meV_per_atom": 30, "magnetic_order": "ferromagnetic", "kind_of_order_is_decided_in_this_method": false}, "notes_on_the_results": {"notes": ["With 2% less and more volume (steps of 0.02 in ln V), and the shape and atoms relaxed, in the same magnetic order, the pressure changes by +2.55 and −2.33 GPa, which is a bulk modulus of 122 GPa. Each 1% of volume changes a by 0.30% and c by 0.40%.", "The integral of the spin density's size, which is 0.12 μB per atom, changes by −5.91% when squeezed and by +6.51% when stretched, so d ln m/d ln V is 3.10. The net moment changes by −0.037 and +0.038 μB per formula unit.", "The remaining notes are on the crystal's structure and ground state.", "The magnetic order is undecided, since the lowest states are too close to rank with confidence. DFT often gives a metal weak moments that the real one lacks, so this one's may not be real."]}, "run_times": {"this_property": ["r²SCAN relaxation in a fixed cell, 5 runs (16 atoms, 320 k-points, spin-polarised): from 27 s (1 step) to 80 s (3 steps) on 16 vCPUs (Intel Xeon), summing to 3.9 min."]}}